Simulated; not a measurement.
{"formula": "Ti5NbFe4", "space_group": "P4/mmm", "property": "electric field gradients and quadrupole couplings", "method": {"name": "r²SCAN", "program": "dft", "known_error": "In our tests on 74 crystals, 83 quadrupole couplings of various elements lay typically 10% from the measured ones, and within 25% four times in five, though small ones can be far off."}, "notes": ["The gradients are for atoms at rest. Vzz is the tensor's principal value of largest size. A coupling is the size of eQVzz/h, for the isotope's tabulated quadrupole moment Q (Stone, IAEA, INDC(NDS)-0833, 2021). A site's number counts its element's sites in the structure's order.", "The remaining notes are on the crystal's structure and ground state.", "r²SCAN puts the magnetic metals Cr, Fe and Co too low in energy beside many of their compounds, so one that has been made can seem unstable, most of all where that element is among its competing phases."], "caution": "Some of these results are doubtful; see the notes after them.", "values": {"sites": {"Ti1": {"Vzz_1e21_V_per_m2": -0.07, "asymmetry": 0.0, "isotope": "49Ti", "quadrupole_coupling_size_MHz": 0.397, "highest_NQR_line_MHz": 0.085}, "Ti2": {"Vzz_1e21_V_per_m2": -0.02}, "Ti3": {"Vzz_1e21_V_per_m2": 0.47, "asymmetry": 0.0, "isotope": "49Ti", "quadrupole_coupling_size_MHz": 2.8, "highest_NQR_line_MHz": 0.601}, "Nb": {"Vzz_1e21_V_per_m2": -0.38, "asymmetry": 0.0, "Vzz_axis": "along c", "isotope": "93Nb", "quadrupole_coupling_size_MHz": 2.91, "highest_NQR_line_MHz": 0.485}, "Fe1": {"Vzz_1e21_V_per_m2": -0.25, "asymmetry": 0.0}, "Fe2": {"Vzz_1e21_V_per_m2": -0.13, "asymmetry": 0.0}}}, "structure": {"cell": {"a": 2.947, "c": 15.729}, "sites": [["Ti", "1a", 0, 0, 0], ["Ti", "2g", 0, 0, 0.1864], ["Ti", "2g", 0, 0, 0.3723], ["Nb", "1d", 0.5, 0.5, 0.5], ["Fe", "2h", 0.5, 0.5, 0.0935], ["Fe", "2h", 0.5, 0.5, 0.2809]], "relaxed_in": "r²SCAN", "starting_structure": "a calculated one from the Alexandria database"}, "ground_state": {"method": "r²SCAN", "program": "dft", "energy_above_hull_meV_per_atom": 22, "magnetic_order": "none"}, "notes_on_the_results": {"notes": ["At Nb, a coarser mesh of k-points changes the gradient by 7%.", "By Löwdin's projections, Nb's d orbitals hold 4.58 electrons, and dxy + dx²−y² − (dxz + dyz)/2 − dz² is −0.04, with z along the axis of Vzz. These counts move charge from anions to cations, so they compare only between sites with like neighbours, and to about 0.03 electron. A positive imbalance makes Vzz more positive, but uneven p orbitals, which aren't counted, often outweigh it.", "At Ti1, Ti2, Ti3, Fe1 and Fe2, a coarser mesh of k-points may change the gradient by up to a quarter, or by 0.04 × 10²¹ V/m² where it is small.", "At Ti2 the asymmetry comes out as 0.00, and 49Ti's coupling and highest NQR line as 0.12 and 0.026 MHz. Only Vzz is given as a value, and it shows only that the gradient is near zero, since in a metal so small a one may be mostly the k-mesh's noise."]}, "run_times": {"this_property": ["r²SCAN single point with electric field gradients (10 atoms, 2,904 k-points): 23 s on 16 vCPUs (AMD EPYC).", "r²SCAN single point with electric field gradients (10 atoms, 1,350 k-points): 42 s on 4 vCPUs (AMD EPYC).", "r²SCAN single point (10 atoms, 676 k-points): 37 s on 4 vCPUs (AMD EPYC).", "Together these used 11 vCPU-minutes."]}}